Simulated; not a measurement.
{"formula": "La3Fe2Cr2CmO12", "space_group": "Pmm2", "property": "band gap", "method": {"name": "HSE06, without phonons or spin–orbit coupling, but for the values that name the coupling", "program": "dft", "known_error": "We have no test on such magnets, and in our tests on four magnetic dioxides of actinides HSE06 missed the measured gap by 0.3 eV on average."}, "notes": ["Whether the gap is direct is judged in the zone of the magnetic cell, which is twice as large as the crystal's primitive cell and folds its bands.", "Excitations within a partly filled d shell can absorb light far below this gap.", "That is with the moments along c, and is only an estimate, since a magnet's band edges may be other states in the two methods.", "The remaining notes are on the crystal's structure and ground state.", "Nearly all the compounds of Cm from which the hull is built are copies of like elements' compounds, so a missing competing phase is likelier than usual.", "r²SCAN+U can choose the wrong magnetic order, or give one to a crystal that really has none."], "caution": "The crystal's structure or ground state is in some doubt; see the notes after the results.", "structure": {"cell": {"a": 3.948, "b": 7.744, "c": 7.743}, "sites": [["La", "1a", 0, 0, 0], ["La", "1a", 0, 0, 0.4967], ["La", "1b", 0, 0.5, 0.0056], ["Fe", "2h", 0.5, 0.2516, 0.7479], ["Cr", "2h", 0.5, 0.2512, 0.2532], ["Cm", "1b", 0, 0.5, 0.5004], ["O", "1c", 0.5, 0, 0.1995], ["O", "1c", 0.5, 0, 0.8017], ["O", "1d", 0.5, 0.5, 0.3074], ["O", "1d", 0.5, 0.5, 0.6919], ["O", "2g", 0, 0.2542, 0.7482], ["O", "2g", 0, 0.2543, 0.2551], ["O", "2h", 0.5, 0.3011, 0.0035], ["O", "2h", 0.5, 0.1956, 0.4981]], "relaxed_in": "r²SCAN+U (U = 2.5 eV on Fe and 1 eV on Cr)", "starting_structure": "a guess, made by putting other elements into another crystal's structure, with its cell estimated from like compounds, by learned potentials and a fit to DFT's volumes"}, "values": {"band_gap_eV": 3.54, "gap_type": "indirect", "least_direct_gap_eV": 3.59, "band_gap_with_spin_orbit_eV": 3.53, "sizes_of_the_largest_moments_within_atomic_spheres_μB": {"Cm": 6.56, "Fe": 3.96, "Cr": 2.37}}, "ground_state": {"method": "r²SCAN+U", "program": "dft", "energy_above_hull_meV_per_atom": 46, "band_gap_eV": 2.39, "band_gap_with_spin_orbit_eV": 2.38, "magnetic_order": "antiferromagnetic"}, "notes_on_the_results": {"notes": ["The gap with spin–orbit coupling is HSE06's, less the 0.01 eV that the coupling takes from the gap in r²SCAN+U on this structure.", "The remaining notes are on the crystal's structure and ground state.", "The crystal's relaxation moved far from the starting structure."]}, "run_times": {"this_property": ["HSE06 single point with band energies (40 atoms, 3×3×3 k-mesh, bands at 6 k-points, spin-polarised): 21 min on 32 vCPUs (Intel Xeon)."]}}